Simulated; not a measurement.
{"formula": "TaNi9Al2", "space_group": "P4/mmm", "property": "magnetic ground state among collinear orders", "method": {"name": "r²SCAN", "program": "dft", "known_error": "On metals of V to Ni other than oxides and halides in our tests, it told rightly whether a magnet has a net moment or is an antiferromagnet in 82 of 96, made strong magnets' net moments 14% too large on average, and gave moments to 13 of 22 that have no magnetic order. Its competing phases and elements may have used any of our builds. Put on one zero, their energies agreed within 0.13 meV per atom in nine of ten, but about one magnetic run in fifty ended in another state."}, "notes": ["The moments are spins alone, and a site's is that within a sphere whose radius is about 0.4 of its atom's shortest bond.", "A label such as Ni2 counts that element's sites, in the structure's order.", "The values with spin–orbit coupling rest on a further run, with no atom moved and the spins started along c. All the others leave it out.", "Moments that are too large can reverse the polarisation's sign, as they do in iron.", "In our tests r²SCAN made most magnetic metals' net moments too large, a few by over half. A weak moment can be several times too large, and even a large one may not be real."], "caution": "Some of these results are doubtful; see the notes after them.", "structure": {"cell": {"a": 3.579, "c": 10.576}, "sites": [["Ta", "1a", 0, 0, 0], ["Ni", "1c", 0.5, 0.5, 0], ["Ni", "2e", 0, 0.5, 0.5], ["Ni", "2h", 0.5, 0.5, 0.3365], ["Ni", "4i", 0, 0.5, 0.1715], ["Al", "2g", 0, 0, 0.339]], "relaxed_in": "r²SCAN", "starting_structure": "a calculated one from the Materials Project"}, "values": {"magnetic_order": "ferromagnetic", "kind_of_order_is_decided_in_this_method": false, "net_moment_μB_per_formula_unit": 0.78, "magnetisation_T": 0.067, "site_moments_μB": {"Ni2": 0.22, "Ni3": 0.19, "Ni4": 0.05}, "spin_polarisation_at_fermi_level_percent": -76, "with_spin_orbit": {"sizes_of_spin_moments_μB": {"Ni": {"from": 0.0, "to": 0.21}}, "net_spin_moment_μB_per_formula_unit": 0.77}, "without_it_on_the_same_k_points": {"sizes_of_spin_moments_μB": {"Ni": {"from": 0.0, "to": 0.22}}, "net_spin_moment_μB_per_formula_unit": 0.77}, "list_of_orders": [{"order": "parallel spins", "energy_meV_per_magnetic_atom": 0}, {"order": "spins opposed in all of the Ni3–Ni3 pairs at 7.12 Å", "energy_meV_per_magnetic_atom": 0.6}, {"order": "no moments", "energy_meV_per_magnetic_atom": 5.9}]}, "ground_state": {"method": "r²SCAN", "program": "dft", "energy_above_hull_meV_per_atom": 0}, "notes_on_the_results": {"notes": ["By their coarse meshes of k-points, the list's energies can be several meV off.", "The polarisation is averaged over about 0.1 eV, and is negative since it favours the minority spin.", "The magnetic order is undecided, since the lowest states are too close to rank with confidence. One of them has opposed spins and no net moment, and the values are for another. DFT often gives a metal weak moments that the real one lacks, so this one's may not be real.", "This is the lowest state found from 13 collinear starts. The list's distances and energies, per magnetic atom, are from rougher runs with fewer k-points, on the structure relaxed from parallel spins. With the full k-points, and relaxed only where that promised a gain, the best other state lies 0.1 meV per magnetic atom higher. The atoms that count as magnetic here are 4/9 of the Ni."]}}